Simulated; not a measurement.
{"formula": "CuAu14Si", "space_group": "Amm2", "property": "electric field gradients and quadrupole couplings", "method": {"name": "r²SCAN", "program": "dft", "known_error": "These runs use's own PAW data, which differ from the ground state's."}, "notes": ["The gradients are for atoms at rest. Vzz is the tensor's principal value of largest size. A coupling is the size of eQVzz/h, for the isotope's tabulated quadrupole moment Q (Stone, IAEA, INDC(NDS)-0833, 2021). A site's number counts its element's sites in the structure's order.", "Spin–orbit coupling is left out, which can move the gradients at and beside Au. In our tests it moved some heavy elements' by next to nothing, and Bi's in Bi₂Se₃ by over half."], "caution": "Some of these results are doubtful; see the notes after them.", "values": {"sites": {"Cu": {"Vzz_1e21_V_per_m2": -0.45, "asymmetry": 0.92, "isotope": "63Cu", "quadrupole_coupling_size_MHz": 2.39, "highest_NQR_line_MHz": 1.35}, "Au1": {"Vzz_1e21_V_per_m2": -12.2, "asymmetry": 0.58, "Vzz_axis": "along c", "isotope": "197Au", "quadrupole_coupling_size_MHz": 162, "highest_NQR_line_MHz": 85.4}, "Au2": {"Vzz_1e21_V_per_m2": 6.58, "asymmetry": 0.54, "Vzz_axis": "along b", "isotope": "197Au", "quadrupole_coupling_size_MHz": 87.1, "highest_NQR_line_MHz": 45.6}, "Au3": {"Vzz_1e21_V_per_m2": -3.36, "asymmetry": 0.34, "Vzz_axis": "at 47° to its shortest bond (to Si)", "isotope": "197Au", "quadrupole_coupling_size_MHz": 44.5, "highest_NQR_line_MHz": 22.7}, "Au4": {"Vzz_1e21_V_per_m2": -6.01, "asymmetry": 0.01, "Vzz_axis": "along a", "isotope": "197Au", "quadrupole_coupling_size_MHz": 79.4, "highest_NQR_line_MHz": 39.7}, "Au5": {"Vzz_1e21_V_per_m2": 10.3, "asymmetry": 0.63, "Vzz_axis": "at 14° to its shortest bond (to Si)", "isotope": "197Au", "quadrupole_coupling_size_MHz": 137, "highest_NQR_line_MHz": 72.7}, "Au6": {"Vzz_1e21_V_per_m2": -7.07, "asymmetry": 0.4, "Vzz_axis": "at 75° to its shortest bond (to Au)", "isotope": "197Au", "quadrupole_coupling_size_MHz": 93.5, "highest_NQR_line_MHz": 48.0}, "Au7": {"Vzz_1e21_V_per_m2": 8.53, "asymmetry": 0.4, "Vzz_axis": "at 19° to its shortest bond (to Si)", "isotope": "197Au", "quadrupole_coupling_size_MHz": 113, "highest_NQR_line_MHz": 57.9}, "Si": {"Vzz_1e21_V_per_m2": 1.9, "asymmetry": 0.38}}}, "structure": {"cell": {"a": 8.715, "b": 7.111, "c": 8.884}, "sites": [["Cu", "2a", 0, 0, 0], ["Au", "2b", 0.5, 0, 0.0155], ["Au", "2b", 0.5, 0, 0.5485], ["Au", "4c", 0.2379, 0, 0.2123], ["Au", "4c", 0.2703, 0, 0.7811], ["Au", "4d", 0, 0.2109, 0.738], ["Au", "4e", 0.5, 0.2191, 0.2842], ["Au", "8f", 0.2168, 0.2102, 0.4965], ["Si", "2a", 0, 0, 0.4037]], "relaxed_in": "r²SCAN", "starting_structure": "a calculated one from the Alexandria database"}, "ground_state": {"method": "r²SCAN", "program": "dft", "energy_above_hull_meV_per_atom": 50, "magnetic_order": "none"}, "notes_on_the_results": {"notes": ["At Au3, a coarser mesh of k-points changes the gradient by 12%.", "At Au4, a coarser mesh of k-points changes the gradient by 6%.", "At Au6, a coarser mesh of k-points changes the gradient by 7%.", "By Löwdin's projections in the DFT code, Au1's d orbitals hold 9.78 electrons, and dxy + dx²−y² − (dxz + dyz)/2 − dz² is +0.03, with z along the axis of Vzz; Au5's d orbitals hold 9.71 electrons, and dxy + dx²−y² − (dxz + dyz)/2 − dz² is +0.06, with z along the axis of Vzz; Au7's d orbitals hold 9.73 electrons, and dxy + dx²−y² − (dxz + dyz)/2 − dz² is +0.06, with z along the axis of Vzz. These counts move charge from anions to cations, so they compare only between sites with like neighbours, and to about 0.03 electron. A positive imbalance makes Vzz more positive, but uneven p orbitals, which aren't counted, often outweigh it.", "The gradient at Au1, Au2, Au3, Au4, Au5, Au6 and Au7 is less sure than the known error says. Those of linear gold(I) were 11 to 38% too small, and those of square-planar gold(III) up to 1.9 mm/s off, most of all where the measured one is near zero.", "At Cu and Si, a coarser mesh of k-points may change the gradient by up to a quarter, or by 0.04 × 10²¹ V/m² where it is small.", "Where the asymmetry is near 1, Vzz's sign and axis say little."]}, "run_times": {"this_property": ["r²SCAN single point with electric field gradients (16 atoms, 768 k-points): 50 s on 16 vCPUs (Intel Xeon).", "r²SCAN single point with electric field gradients on a coarser k-mesh as a check (16 atoms, 360 k-points): 3.2 min on 4 vCPUs (Intel Xeon).", "r²SCAN single point (16 atoms, 360 k-points): 61 s on 16 vCPUs (Intel Xeon).", "Together these used 42 vCPU-minutes."]}}